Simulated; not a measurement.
{"title": "In dissolved in RhSi", "series": ["Guests in RhSi, between the sites", "Guests in RhSi, on the Rh site", "Guests in RhSi, on the Si site", "In in silicides, between the sites", "In in silicides, on a metal's site", "In in silicides, on a non-metal's site"], "method": "Plane-wave PAW DFT in our DFT code, in a neutral periodic cell of the ideal crystal, of fixed size, at 0 K, with no zero-point energy or spin–orbit coupling. The learned potential PET-OMat-S 1.0 proposed starting structures, and gives none of the values. r²SCAN relaxed them with quicker settings: a 2×2×2 k-mesh, a smearing of 0.2 eV, coarser grids, larger cores for a host's late metals, and plane waves that fade out around 390 eV. r²SCAN's energies are single points at those structures, on a 6×6×5 mesh (interpolated from a coarser one) with that cutoff at 450 eV and a search for lower electronic and magnetic states, and are extrapolated from a smearing of 0.1 eV to none. PBEsol, RPBE and optB86b-vdW gave single points on the coarse mesh, with spin only where r²SCAN has moments and with those structures stretched to each one's own lattice, and take r²SCAN's correction for the mesh.", "definitions": "A solution energy is that of putting one guest atom in the crystal, and is positive where that costs energy. The guest comes from body-centred tetragonal In. A removed host atom goes to a reservoir at either of two limits. Each is where the host meets that pure element (face-centred cubic Rh; diamond-cubic Si) or, if that comes first, where the other element's vacancies cost nothing. Each method has its own limits, which are named as in r²SCAN. These are outer bounds, which ignore antisites, the host's other compounds and any that the guest would form. A relaxation volume is by how much the defect would swell the crystal at a fixed shape (which the bulk modulus also assumes), from the cell's pressure. The strain energy is roughly what that swelling would take off the solution energy, and hasn't been taken off. A route's highest saddle includes the making of any vacancy, and so is its activation energy in equilibrium, along its easiest direction. Routes and sites that aren't listed aren't compared, and may be lower.", "known_errors": "These solution energies haven't been checked against measurements. Interstitials' barriers in compounds haven't been checked against measurements. In compounds, activation energies were on average 51% off the measured ones, and 9 of 10 were too high. That misses our mark for the values. In tests, a final mesh 1.6 times as dense moved 9 solution energies by 0.03 eV on average (0.9% of their size, and 0.06 eV at most). Cells of twice the size moved 15 solution energies by 0.05 eV on average (1.4% of their size, and 0.19 eV at most). VASP in our DFT code's place moved 9 solution energies by 0.01 eV on average (0.3% of their size, and 0.03 eV at most).", "host": {"name": "RhSi", "structure": "MnP type", "space_group": "Pnma (62)", "r²SCAN lattice constants, Å": [5.545, 3.092, 6.376], "r²SCAN bulk modulus, GPa": 218, "supercell": "96 sites, at least 11.26 Å from their images", "formation energy, eV per atom": {"r²SCAN": -0.85, "PBEsol": -0.88, "RPBE": -0.79, "optB86b-vdW": -0.78}, "r²SCAN mean Bader charges, e": {"Rh": -0.81, "Si": 0.81}, "r²SCAN chemical potentials, in eV from the pure elements'": {"Rh-rich": {"Rh": 0.0, "Si": -1.69}, "Si-rich": {"Rh": -1.69, "Si": 0.0}}}, "sites": {"on the Rh site": {"solution energy, eV": {"against pure Rh": {"r²SCAN": 2.99, "PBEsol": 3.1, "RPBE": 3.01, "optB86b-vdW": 2.9}, "Rh-rich": {"r²SCAN": 2.99, "PBEsol": 3.1, "RPBE": 3.01, "optB86b-vdW": 2.9}, "Si-rich": {"r²SCAN": 1.29, "PBEsol": 1.33, "RPBE": 1.43, "optB86b-vdW": 1.34}}, "agreement": "r²SCAN, PBEsol, RPBE and optB86b-vdW put its value against pure Rh from 2.90 to 3.10 eV, a spread of 7% of r²SCAN's value.", "in r²SCAN": {"guest's nearest atoms' distances, Å": {"Si": [2.58, 2.66, 2.66, 2.7, 2.7, 2.82], "Rh": [2.76, 2.79, 2.85, 2.85, 3.12, 3.13]}, "guest's Bader charge, e": 0.57, "guest's Bader volume, Å³": 15.1, "guest's moment, μB": 0.0, "relaxation volume, Å³": 10.4, "those distances in the perfect crystal, Å": {"Si": [2.41, 2.41, 2.42, 2.47, 2.51, 2.51], "Rh": [2.84, 2.84, 3.01, 3.01, 3.09, 3.09]}, "guest's distance from the site, Å": 0.15, "largest move of a host atom, Å": 0.28, "strain energy of the fixed cell, eV": 0.06, "atoms around the guest (x y z from it, Å)": "Si -1.93 0.00 -1.72; Si 1.87 1.70 -0.83; Si 1.87 -1.70 -0.83; Si -1.09 1.70 1.78; Si -1.09 -1.71 1.78; Rh 2.67 0.00 0.72; Rh -2.68 0.00 0.77; Si 1.11 0.00 2.59; Rh -0.01 1.54 -2.40; Rh -0.01 -1.54 -2.40; Rh 0.01 3.12 0.16; Rh 0.01 -3.12 0.16"}}, "on the Si site": {"solution energy, eV": {"against pure Si": {"r²SCAN": 1.86, "PBEsol": 2.05, "RPBE": 1.96, "optB86b-vdW": 1.86}, "Rh-rich": {"r²SCAN": 0.17, "PBEsol": 0.28, "RPBE": 0.38, "optB86b-vdW": 0.29}, "Si-rich": {"r²SCAN": 1.86, "PBEsol": 2.05, "RPBE": 1.96, "optB86b-vdW": 1.86}}, "agreement": "r²SCAN, PBEsol, RPBE and optB86b-vdW put its value against pure Si from 1.86 to 2.05 eV, a spread of 10% of r²SCAN's value.", "in r²SCAN": {"guest's nearest atoms' distances, Å": {"Rh": [2.58, 2.6, 2.6, 2.62, 2.62, 2.66], "Si": [2.75, 2.75, 3.12, 3.12]}, "guest's Bader charge, e": 0.69, "guest's Bader volume, Å³": 14.4, "guest's moment, μB": 0.0, "relaxation volume, Å³": 9.1, "those distances in the perfect crystal, Å": {"Rh": [2.41, 2.41, 2.42, 2.47, 2.51, 2.51], "Si": [2.66, 2.66, 3.09, 3.09]}, "guest's distance from the site, Å": 0.09, "largest move of a host atom, Å": 0.22, "strain energy of the fixed cell, eV": 0.04, "atoms around the guest (x y z from it, Å)": "Rh 1.82 0.00 -1.83; Rh -1.14 1.74 1.55; Rh -1.14 -1.74 1.55; Rh 1.74 -1.73 0.90; Rh 1.75 1.73 0.90; Rh -1.10 0.00 -2.42; Si -2.12 1.56 -0.79; Si -2.12 -1.56 -0.79; Si -0.04 3.12 -0.07; Si -0.04 -3.12 -0.07"}}, "added, as an interstitial": {"solution energy, eV": {"r²SCAN": 3.6, "PBEsol": 3.85, "RPBE": 3.65, "optB86b-vdW": 3.66}, "agreement": "r²SCAN, PBEsol, RPBE and optB86b-vdW put it from 3.60 to 3.85 eV, a spread of 7% of r²SCAN's value.", "in r²SCAN": {"form": "The guest is on a site of Si, 0.13 Å from its centre. An atom of Si (3.0 Å from the guest) lies off the sites, 2.29 Å from an atom of Si.", "guest's nearest atoms' distances, Å": {"Rh": [2.58, 2.58, 2.6, 2.67, 2.67, 2.68], "Si": [2.74, 2.74, 3.02, 3.16, 3.16]}, "guest's Bader charge, e": 0.72, "guest's Bader volume, Å³": 14.4, "guest's moment, μB": 0.0, "relaxation volume, Å³": 23.5, "atoms around the guest (x y z from it, Å)": "Rh 1.12 -1.78 1.51; Rh 1.12 1.78 1.51; Rh -1.87 0.00 -1.82; Rh -1.74 1.82 0.91; Rh -1.74 -1.82 0.91; Rh 1.06 0.00 -2.46; Si 2.09 1.56 -0.84; Si 2.09 -1.55 -0.84; Si -3.01 0.00 0.28; Si 0.06 -3.15 -0.13; Si 0.06 3.15 -0.13", "strain energy of the fixed cell, eV": 0.29}}}, "compared": {"Rh-rich": {"lowest of these sites": {"r²SCAN": "Si site", "PBEsol": "Si site", "RPBE": "Si site", "optB86b-vdW": "Si site"}, "each route's highest saddle over the guest on its lowest site, eV": {"as an interstitial": {"r²SCAN": 5.49, "PBEsol": 5.7, "RPBE": 5.18, "optB86b-vdW": 5.41}, "by Si vacancies": {"r²SCAN": 2.28, "PBEsol": 2.47, "RPBE": 2.08, "optB86b-vdW": 2.41}}, "lowest of these routes": {"r²SCAN": "by Si vacancies", "PBEsol": "by Si vacancies", "RPBE": "by Si vacancies", "optB86b-vdW": "by Si vacancies"}}, "Si-rich": {"lowest of these sites": {"r²SCAN": "Rh site", "PBEsol": "Rh site", "RPBE": "Rh site", "optB86b-vdW": "Rh site"}, "each route's highest saddle over the guest on its lowest site, eV": {"as an interstitial": {"r²SCAN": 4.37, "PBEsol": 4.66, "RPBE": 4.13, "optB86b-vdW": 4.37}, "by Si vacancies": {"r²SCAN": 4.54, "PBEsol": 4.96, "RPBE": 4.2, "optB86b-vdW": 4.5}}, "lowest of these routes": {"r²SCAN": "as an interstitial", "PBEsol": "as an interstitial", "RPBE": "as an interstitial", "optB86b-vdW": "as an interstitial"}}}, "run_times": ["r²SCAN relaxation of the perfect supercell, in our DFT code (96 atoms): 36 s on 16 vCPUs (AMD EPYC).", "r²SCAN single points at the full cutoff, on the fine mesh with a search for lower electronic states, and on the coarse mesh, in our DFT code, 10 runs (96 to 97 atoms): 25 to 72 s each on one H100.", "single points in PBEsol, RPBE, optB86b-vdW, in our DFT code, 4 runs (96 to 97 atoms): 8 to 36 s each on one H100.", "relaxations of a reference crystal or molecule in each functional, in our DFT code, 8 runs (1 to 8 atoms): 6 to 69 s each on 8 vCPUs (AMD EPYC).", "a search for single sites' forms with the learned potential PET-OMat-S 1.0, which only proposes structures, 2 runs (96 atoms): 41 to 45 s each on 4 vCPUs (AMD EPYC).", "r²SCAN relaxations of one site, in our DFT code, 2 runs (96 atoms): 54 to 92 s each on 8 vCPUs (AMD EPYC 9755, Intel Xeon Platinum 8488C).", "a search for forms and paths with the learned potential PET-OMat-S 1.0, which only proposes structures, 2 runs (97 atoms): 1,779 to 2,338 s each on 8 vCPUs (AMD EPYC).", "a stretch of the search for the lowest path, which is many r²SCAN relaxations and elastic bands, in our DFT code, 2 runs (97 atoms): 321 to 484 s each on one H100."]}